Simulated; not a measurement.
{"formula": "CuTaNbTe4", "space_group": "Pm", "property": "Bader charges", "method": {"name": "r²SCAN, with Bader's analysis of the density", "program": "our DFT code", "known_error": "In our tests on over 100 crystals, our DFT code's and VASP's mean charges of an element differed by 0.01 e in the median, and by about 0.3 e at most, in perchlorates, where our DFT code's match a calculation with all the electrons."}, "notes": ["A Bader charge is not an oxidation state: in a salt it's usually smaller, and in an alloy it also counts how the atoms share the space.", "Our own script averages the atoms' charges, and gives any maximum of the density on a bond between two like atoms of a non-metal or metalloid to those atoms.", "Electrons between the atoms, as in an electride, count as an atom's unless the density has a maximum there.", "The values leave out spin–orbit coupling."], "structure": {"cell": {"a": 6.738, "b": 3.692, "c": 7.333, "beta": 107.55}, "sites": [["Cu", "1a", 0, 0, 0], ["Ta", "1a", 0.2172, 0, 0.4216], ["Nb", "1b", 0.5811, 0.5, 0.4104], ["Te", "1a", 0.4006, 0, 0.128], ["Te", "1a", 0.8968, 0, 0.6323], ["Te", "1b", 0.4044, 0.5, 0.7012], ["Te", "1b", 0.9027, 0.5, 0.2085]], "relaxed_in": "r²SCAN", "starting_structure": "a calculated one, made by putting other elements into a structure from the Materials Project or the Crystallography Open Database and relaxing it with the learned potential PET-OMat"}, "values": {"mean_charges_e": {"Cu": 0.21, "Ta": 1.16, "Nb": 1.07, "Te": -0.61}, "mean_basin_volumes_Å3": {"Cu": 16.5, "Ta": 16.1, "Nb": 15.9, "Te": 31.3}}, "ground_state": {"method": "r²SCAN", "program": "our DFT code", "energy_above_hull_meV_per_atom": 42, "magnetic_order": "none"}, "run_times": {"this_property": ["Our DFT code, r²SCAN single point with Bader charges (7 atoms, 490 k-points): 49 s on 4 vCPUs (AMD EPYC)."]}}